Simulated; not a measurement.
{"formula": "Ag2MgSnS4", "space_group": "P-42m", "property": "Seebeck coefficient against doping and temperature", "of": {"carriers": "electrons"}, "method": {"name": "Boltzmann equation at a constant relaxation time, on HSE06's bands with spin–orbit coupling, as our own script fitted them to its levels and r²SCAN's", "program": "The DFT code and BoltzTraP2 26.3.1", "known_error": "In our tests on 16 doped crystals with gaps under 1 eV in r²SCAN, it missed 66 measured coefficients by 20 μV/K in the median, and nine in ten by under 70."}, "notes": ["BoltzTraP2 interpolated the bands from 137 k-points that symmetry leaves distinct, and misses further points near the edges by about 1 meV.", "Each mass is that of one parabolic band with as many electrons and the same conductivity or Seebeck coefficient.", "The values without an axis are for grains of all orientations side by side.", "While one sign of carrier conducts, the coefficient depends on how the relaxation time changes with energy, and not on its length. The second set of values has scattering in proportion to the density of states, which in doped crystals missed measurements by more, nearly always falling short, and sometimes had the wrong sign.", "Doping only moves the Fermi level in the static crystal's bands, which is crude at 10²¹ per cm³. Phonon drag and polarons are left out, and whether the crystal can be so doped or so heated isn't calculated.", "The remaining notes are on the crystal's structure and ground state.", "r²SCAN puts Cu's and Ag's filled d levels too high, so such a compound's gap is typically 0.6 to 1.1 eV too narrow, and can close."], "caution": "Some of these results are doubtful; see the notes after them.", "structure": {"cell": {"a": 5.65, "c": 5.98}, "sites": [["Ag", "2e", 0.5, 0, 0], ["Mg", "1b", 0.5, 0.5, 0.5], ["Sn", "1c", 0, 0, 0.5], ["S", "4n", 0.2471, 0.2471, 0.2653]], "relaxed_in": "r²SCAN", "starting_structure": "a calculated one, made by putting other elements into a structure from the Materials Project or the Crystallography Open Database and relaxing it with the learned potential PET-OMat"}, "values": {"net_doping_per_cm3": [1e+18, 1e+19, 1e+20, 1e+21], "seebeck_coefficient_microvolt_per_K": {"300 K": [-308, -135, -58, null], "600 K": [-421, -236, -107, null], "900 K": [-498, -306, -149, null]}, "seebeck_coefficient_with_scattering_by_density_of_states_microvolt_per_K": {"300 K": [-252, -84, -19, null], "600 K": [-339, -152, -38, null], "900 K": [-400, -209, -66, null]}, "seebeck_coefficient_by_axis_microvolt_per_K": {"a": {"300 K": [-307, -135, -57, null], "600 K": [-420, -234, -106, null], "900 K": [-496, -305, -148, null]}, "c": {"300 K": [-308, -137, -59, null], "600 K": [-424, -239, -109, null], "900 K": [-502, -310, -151, null]}}, "conductivity_over_relaxation_time_1e18_per_ohm_m_s": {"300 K": [0.12, 1.1, 8.9, null], "600 K": [0.11, 1.0, 8.5, null], "900 K": [0.094, 0.92, 8.1, null]}, "conductivity_over_relaxation_time_by_axis_1e18_per_ohm_m_s": {"a": {"300 K": [0.12, 1.2, 9.2, null], "600 K": [0.11, 1.1, 8.8, null], "900 K": [0.098, 0.96, 8.3, null]}, "c": {"300 K": [0.1, 0.99, 8.2, null], "600 K": [0.094, 0.92, 7.9, null], "900 K": [0.085, 0.84, 7.5, null]}}, "undoped_seebeck_coefficient_microvolt_per_K": {"900 K": -641}, "undoped_seebeck_coefficient_with_scattering_by_density_of_states_microvolt_per_K": {"900 K": -865}, "undoped_seebeck_coefficient_by_axis_microvolt_per_K": {"a": {"900 K": -628}, "c": {"900 K": -674}}, "undoped_conductivity_over_relaxation_time_1e18_per_ohm_m_s": {"900 K": 0.00042}, "undoped_conductivity_over_relaxation_time_by_axis_1e18_per_ohm_m_s": {"a": {"900 K": 0.00045}, "c": {"900 K": 0.00038}}, "undoped_carriers_of_each_sign_per_cm3": {"900 K": 3800000000000000.0}, "fermi_level_above_the_conduction_band_bottom_eV": {"300 K": [-0.02, 0.06, 0.24, null], "600 K": [-0.11, 0.02, 0.22, null], "900 K": [-0.23, -0.05, 0.19, null]}, "conductivity_mass_in_electron_masses": {"300 K": [0.24, 0.25, 0.32, null], "600 K": [0.27, 0.28, 0.33, null], "900 K": [0.3, 0.31, 0.35, null]}, "seebeck_mass_in_electron_masses": {"300 K": [0.23, 0.25, 0.42, null], "600 K": [0.28, 0.3, 0.42, null], "900 K": [0.35, 0.36, 0.43, null]}, "highest_power_factor_over_relaxation_time_1e10_W_per_m_K2_s": {"300 K": 3.0, "600 K": 9.8, "900 K": 19}, "doping_at_that_power_factor_per_cm3": {"300 K": 9e+19, "600 K": 1e+20, "900 K": 2e+20}, "seebeck_coefficient_at_that_power_factor_microvolt_per_K": {"300 K": -61, "600 K": -97, "900 K": -118}, "with_a_coefficient_of_at_least_100_microvolt_per_K": {"highest_power_factor_over_relaxation_time_1e10_W_per_m_K2_s": {"300 K": 2.2, "600 K": 9.8}, "doping_at_that_power_factor_per_cm3": {"300 K": 2e+19, "600 K": 1e+20}, "seebeck_coefficient_at_that_power_factor_microvolt_per_K": {"300 K": -101, "600 K": -100}}, "gap_of_these_bands_eV": 1.58}, "ground_state": {"method": "r²SCAN", "program": "dft", "energy_above_hull_meV_per_atom": 22, "magnetic_order": "none"}, "notes_on_the_results": {"notes": ["The bands are r²SCAN's, corrected by a fit to HSE06's own levels at 42 k-points. Near the edges the fit misses a point that is left out of it by about 2 meV, on average.", "The bands have a gap of 1.58 eV, against a gap of 0.92 eV in r²SCAN with spin–orbit coupling.", "Within 0.3 eV of their bottom, the conduction bands have minima at Γ (one valley) and at A (one valley, 0.15 eV higher). Valleys with a barrier of under 15 meV between them count as one.", "The undoped values hang on the gap, and the coefficient above all on the assumption that electrons and holes have the same relaxation time. At 900 K they hold only for a perfect crystal, since a real one's defects can outnumber so few carriers. At 900 K the coefficient can be tens of μV/K off, since the sums count no state over 18 kT from the Fermi level. At 300 and 600 K the gap is too wide for the sums to give them.", "A null Seebeck coefficient at one doping is where the Fermi level would lie over 0.5 eV beyond the gap, which wasn't calculated.", "The highest power factor is sought among the dopings of 10¹⁷ to 10²¹ per cm³ that give the coefficient the carriers' own sign, and leave the Fermi level within 0.5 eV of the gap. At 300 and 600 K its coefficient is under 100 μV/K in size, so the carriers' own conduction of heat would leave a poor thermoelectric.", "The remaining notes are on the crystal's structure and ground state.", "Another structure of this formula, one from Alexandria in space group I-4, lies 17 meV per atom below the crystal."]}, "run_times": {"this_property": ["r²SCAN+SOC single point with band energies, 6 runs (8 atoms, 5×5×5 k-mesh): from 8 s (bands at 6 k-points) to 26 s (bands at 86 k-points) on 16 vCPUs (AMD EPYC), summing to 77 s.", "r²SCAN+SOC single point with band energies (8 atoms, 5×5×5 k-mesh, bands at 3 k-points): 19 s on 4 vCPUs (AMD EPYC).", "Gaussian-process model of a hybrid's correction to the bands, 3 runs: 1 to 2 s each on 4 vCPUs, summing to 5 s.", "HSE06+SOC single point with band energies, 2 runs (8 atoms, 3×3×3 k-mesh, light settings): 71 s (bands at 16 k-points) and 92 s (bands at 20 k-points) on 16 vCPUs (AMD EPYC).", "BoltzTraP2, band interpolation and Boltzmann transport (8 atoms, 12 bands, 137 irreducible k-points): 7 s on 4 vCPUs (Intel Xeon).", "BoltzTraP2, band interpolation and search for valleys (8 atoms, 12 bands, 137 irreducible k-points): 3 s on 4 vCPUs (Intel Xeon).", "Together these used 66 vCPU-minutes."]}}